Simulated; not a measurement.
{"formula": "NaMn(SCN)3·3H2O", "space_group": "P-3", "property": "lattice thermal conductivity", "of": {"temperature_K": 300}, "method": {"name": "the phonons' Boltzmann equation with three-phonon, four-phonon and isotope scattering but none by spins, and wave-like tunnelling between branches, on forces from r²SCAN+rVV10", "program": "The DFT code, phono3py 4.13 and FourPhonon 1.3, with our own scripts for the force constants", "known_error": "In our tests near 300 K, some in PBEsol, crystals that were too anharmonic for this method or had imaginary modes came out at 0.3 to 4 times the measured value."}, "notes": ["The forces are those of the antiferromagnetic state that was calculated, at 0 K. Heat that the spins carry is left out, and so is their scattering of phonons. That scattering would lower the lattice's part, above all where the spins are disordered. In our test at 300 K, MnF₂, MnO and MnTe, and NiO and Fe₂O₃ with a U, came out at 0.7 to 1.4 times their measured conductivities, but Cr₂O₃ at 3.4 times.", "An element's sites are numbered in the order in which the structure lists them.", "Wavevectors q are in the reciprocal axes of the conventional cell.", "The remaining notes are on the crystal's structure and ground state.", "Without a U, the gap in r²SCAN+rVV10 of a compound with moments on an open d shell can be several times too narrow.", "r²SCAN+rVV10 can choose the wrong magnetic order, or give one to a crystal that really has none."], "caution": "Some of these results are doubtful; see the notes after them.", "structure": {"cell": {"a": 9.952, "c": 6.155}, "sites": [["Na", "1a", 0, 0, 0], ["Na", "1b", 0, 0, 0.5], ["Mn", "2d", "1/3", "2/3", 0.0311], ["C", "6g", 0.0248, 0.4166, 0.782], ["O", "6g", 0.0214, 0.8306, 0.7582], ["N", "6g", 0.147, 0.4835, 0.8665], ["H", "6g", 0.0718, 0.2706, 0.2579], ["H", "6g", 0.1064, 0.8099, 0.7719], ["S", "6g", 0.1432, 0.678, 0.3369]], "relaxed_in": "r²SCAN+rVV10", "starting_structure": "a measured one from the Crystallography Open Database"}, "values": {"conductivity_W_per_m_K": null}, "ground_state": {"method": "r²SCAN+rVV10", "program": "dft", "energy_above_hull_meV_per_atom": 151, "magnetic_order": "antiferromagnetic"}, "notes_on_the_results": {"notes": ["The conductivity isn't settled, since the calculation gives its phonons a mean width of 33.6% of their frequencies, counting none as over 100%, which is too wide for the method, whose limit is 8%. That width may be the method's error, since the crystal has stiff bonds, with phonons up to 3708 cm⁻¹, and where such bonds swing, as in a molecular ion, this method can overstate four-phonon scattering. Without four-phonon scattering, whose calculated rates are unsure once they are so high, the mean width would be 4.9%. The fitted force constants give no imaginary phonon.", "Much of the heat would pass by tunnelling between modes, which this method overestimates in a crystal of weakly bound layers, chains or molecules. The solution itself came to 1.61 W/(m K), as a mean over directions. That and the figures below may be far off, and count as no values. In our tests, crystals that were too anharmonic mostly came out at 0.4 to 0.9 times their measured conductivities, but CuI at 4 times. The force constants were fitted to the forces in 48 randomly displaced supercells, with Born charges found by perturbation theory with PBEsol+U, on the crystal as relaxed in that, with a U of 3.9 eV on Mn.", "By direction, the solution came to 2.11 W/(m K) in the plane of a and b, and 0.60 along c. The lowest isn't settled, since much of it is tunnelling between modes, which this method overestimates across weakly bound layers or chains.", "The heat capacity is 2.05 MJ/(m³ K). In displacements as large as classical thermal motion's, the cubic forces are 20% of the harmonic ones. The strongest bonds set that figure, which says little of a loosely held atom. Over all the modes, most of which carry little heat, the phonons' widths are on average 33.6% of their frequencies, and would be 4.9% without four-phonon scattering. Four-phonon collisions make 47% of the scattering of those that carry the heat.", "Half of the heat is carried by phonons below 32 cm⁻¹, and nine tenths below 95, in a spectrum that reaches 3708 and whose widest gap runs from 2144 to 3545. Half is carried by free paths of over 6.4 nm, in modes that hold 0.39% of the heat capacity. Half is carried by phonons that are faster than 2.1 km/s, and half by those that live longer than 3.1 ps. These medians follow whichever modes still carry the heat, so more scattering can raise them.", "By frequency, in steps of 20 cm⁻¹ from zero, the shares of the heat are 25, 47, 11, 5, 4, 2, 1 and 2%, with 3% above 160. By branch, counted from the lowest at each wavevector, the first 6 carry 21, 35, 22, 3, 2 and 1%, and the other 114 together 16%.", "These are the 8 modes with the largest shares of the heat on this mesh of 175 wavevectors, each with its number of equivalent wavevectors, its frequency, speed and lifetime, and their joint share: branch 2 at q = (1/5, 0, 0), ×6, 17 cm⁻¹, 2.6 km/s, 12 ps, 16.4%; branch 3 at q = (1/5, 0, 0), ×6, 33 cm⁻¹, 3.9 km/s, 3.7 ps, 10.4%; branch 3 at q = (0, 0, 1/7), ×2, 27 cm⁻¹, 3.3 km/s, 6.8 ps, 5.2%; branch 2 at q = (1/5, 0, 1/7), ×6, 24 cm⁻¹, 2.0 km/s, 6.1 ps, 4.3%; branch 1 at q = (1/5, 0, 0), ×6, 15 cm⁻¹, 2.4 km/s, 3.1 ps, 3.4%; branch 1 at q = (0, 1/5, 1/7), ×6, 24 cm⁻¹, 2.2 km/s, 3.7 ps, 3.0%; branch 3 at q = (0, 1/5, 1/7), ×6, 38 cm⁻¹, 2.9 km/s, 1.9 ps, 2.6%; branch 3 at q = (1/5, 0, 1/7), ×6, 42 cm⁻¹, 2.7 km/s, 1.9 ps, 2.3%. The modes nearest Γ also stand for the longer waves that the mesh misses, so their shares, and those of the lowest frequencies, depend on the mesh. The four-phonon rates are sampled at random, so the lifetime and share of a mode that is scattered mostly that way can be far off.", "It would be 17% higher without four-phonon scattering, the same with one isotope of each element, and 1% higher by relaxation times. Tunnelling between modes gives 85% of it, or 1.4 W/(m K), which is left out of the shares of the heat above. Our own correction for the longest sound waves, which phono3py's mesh samples poorly, gives 3% of the conductivity. In grains of 100 nm, whose walls scatter every phonon, it is 1.58 W/(m K), or 98% as much. That includes 1.4 W/(m K) of tunnelling, which was calculated again with the walls' scattering added to the modes' widths. Of the heat in those grains, tunnelling aside, half is carried below 33 cm⁻¹ and nine tenths below 100, and the lowest three branches carry 76%. Tunnelling isn't calculated again for the mean values without four-phonon scattering and with one isotope of each element, but is held at 1.4 W/(m K).", "By the fitted force constants, the lowest optical mode at Γ is 57 cm⁻¹, moving the atoms mostly along c, with 45% of its kinetic energy on O and 24% on Na (13% on Na2 and 11% on Na1); and the lowest mode of the waves that double the cell, at M, is 36 cm⁻¹, with 41% of its kinetic energy on S, 26% on Mn, 17% on N and 12% on C. Under 40 cm⁻¹ the fit can be off by tens of cm⁻¹, and can hide a weak instability. A mode can be low because its atoms are heavy, so these shares needn't show which atom is held most loosely.", "At 300 K its phonons are strongly damped. Heat then also shifts their frequencies, which is left out, and can change the value by a third or more. The widths and the four-phonon share may be too high, and the conductivity too low, since the crystal has stiff bonds, with phonons up to 3708 cm⁻¹, and where such bonds swing, as in a molecular ion, this method can overstate four-phonon scattering. Hydrogen's zero-point motion is large, and its effect on the force constants is left out. In our test, r²SCAN gave LiH 1.5 times its measured conductivity, and NaH 3 times a pressed pellet's.", "A separate calculation of its harmonic spectrum, by frozen waves, found no imaginary mode at its own wavevectors.", "The remaining notes are on the crystal's structure and ground state.", "Its volume ends 6% smaller than in the measured structure from which it began. The calculation leaves out thermal and zero-point expansion."]}, "run_times": {"this_property": ["Drawing of randomly displaced supercells: 5 s on 4 vCPUs (Intel Xeon).", "r²SCAN+rVV10 single point, 52 runs (spin-polarised): from 12 s (120 atoms, 1 k-point) to 54 s (200 atoms, 4 k-points) on 16 vCPUs, summing to 22 min.", "PBEsol+U single point (40 atoms, 24 k-points, spin-polarised): 18 s on 4 vCPUs (Intel Xeon).", "PBEsol+U relaxation, 2 runs (40 atoms, spin-polarised): 26 s (72 k-points, 2 steps) and 30 s (24 k-points, 10 steps) on 16 vCPUs (AMD EPYC).", "PBEsol+U single point with band energies, 2 runs (40 atoms, 72 k-points, spin-polarised): 21 s (bands at 3 k-points) and 37 s (bands at 30 k-points) on 16 vCPUs (AMD EPYC).", "PBEsol+U DFPT permittivity and Born charges with their ground state (40 atoms, 24 k-points, further k-points of its own for the field's response, spin-polarised): 84 s on 16 vCPUs (Intel Xeon).", "phono3py and FourPhonon, phonon Boltzmann transport with three-phonon scattering and randomly sampled four-phonon processes, after a fit of force constants to given forces (40 atoms, 175 three-phonon q-points): 13 min on 16 vCPUs (AMD EPYC).", "Together these used 10 vCPU-hours."]}}